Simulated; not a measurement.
{"formula": "La3IrSe2", "space_group": "Fddd", "property": "electric field gradients and quadrupole couplings", "method": {"name": "r²SCAN+rVV10", "program": "dft", "known_error": "These runs use's own PAW data, which differ from the ground state's."}, "notes": ["The gradients are for atoms at rest. Vzz is the tensor's principal value of largest size. A coupling is the size of eQVzz/h, for the isotope's tabulated quadrupole moment Q (Stone, IAEA, INDC(NDS)-0833, 2021). A site's number counts its element's sites in the structure's order.", "Spin–orbit coupling is left out, which can move the gradients at and beside Ir. In our tests it moved some heavy elements' by next to nothing, and Bi's in Bi₂Se₃ by over half."], "values": {"sites": {"La1": {"Vzz_1e21_V_per_m2": -3.14, "asymmetry": 0.16, "isotope": "139La", "quadrupole_coupling_size_MHz": 15.6, "highest_NQR_line_MHz": 3.34}, "La2": {"Vzz_1e21_V_per_m2": -5.2, "asymmetry": 0.54, "isotope": "139La", "quadrupole_coupling_size_MHz": 25.9, "highest_NQR_line_MHz": 5.38}, "Ir": {"Vzz_1e21_V_per_m2": -44.9, "asymmetry": 0.36, "Vzz_axis": "towards a neighbouring La", "isotope": "191Ir", "quadrupole_coupling_size_MHz": 886, "highest_NQR_line_MHz": 452}, "Se1": {"Vzz_1e21_V_per_m2": 1.2, "asymmetry": 0.6}, "Se2": {"Vzz_1e21_V_per_m2": 2.27, "asymmetry": 0.32}}}, "structure": {"origin_choice": 2, "cell": {"a": 8.614, "b": 12.412, "c": 25.272}, "sites": [["La", "16e", 0.347, 0.125, 0.125], ["La", "32h", 0.1104, 0.3707, 0.2137], ["Ir", "16g", 0.125, 0.125, 0.0409], ["Se", "16g", 0.125, 0.125, 0.378], ["Se", "16g", 0.125, 0.125, 0.5456]], "relaxed_in": "r²SCAN+rVV10", "starting_structure": "a calculated one from the Alexandria database"}, "ground_state": {"method": "r²SCAN+rVV10", "program": "dft", "energy_above_hull_meV_per_atom": 6, "magnetic_order": "none"}, "notes_on_the_results": {"notes": ["By Löwdin's projections in the DFT code, Ir's d orbitals hold 8.12 electrons, and dxy + dx²−y² − (dxz + dyz)/2 − dz² is −0.05, with z along the axis of Vzz. These counts move charge from anions to cations, so they compare only between sites with like neighbours, and to about 0.03 electron. A positive imbalance makes Vzz more positive, but uneven p orbitals, which aren't counted, often outweigh it.", "The gradient at Ir is less sure than the known error says.", "At La1, La2, Se1 and Se2, a coarser mesh of k-points may change the gradient by up to a quarter, or by 0.04 × 10²¹ V/m² where it is small."]}, "run_times": {"this_property": ["r²SCAN+rVV10 single point with electric field gradients (24 atoms, 288 k-points): 52 s on 16 vCPUs (Intel Xeon).", "r²SCAN+rVV10 single point with electric field gradients on a coarser k-mesh as a check (24 atoms, 135 k-points): 70 s on 4 vCPUs (Intel Xeon).", "r²SCAN+rVV10 single point (24 atoms, 135 k-points): 1.9 min on 16 vCPUs (Intel Xeon).", "Together these used 48 vCPU-minutes."]}}